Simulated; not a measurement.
{"formula": "Y3Al5O12", "space_group": "Ia-3d", "property": "relaxed structure and ground state", "method": {"name": "r²SCAN+D4", "program": "dft", "in_general": "The crystal is relaxed with density functional theory in a plane-wave PAW code, using r²SCAN+D4, with spin. That is r²SCAN, a meta-GGA functional, with the D4 correction for dispersion forces. DFT starts from a learned potential's guess (PET-MAD or PET-OMat) where that lies near the starting structure, and from the starting structure too where the guess goes far. A few collinear magnetic orders are tried wherever a moment survives, and the relaxation keeps the starting symmetry unless such an order lowers it. All this is at 0 K, for perfectly ordered crystals, without zero-point energy, spin–orbit coupling or a Hubbard U. D4 adds an attraction between pairs of atoms, whose strength goes by their elements, their numbers of neighbours and their estimated charges, and a term for triples. For many elements the pairs' strength can change abruptly with the number of neighbours, which put steps of up to 40 meV per atom in the energies of their measured crystals as we scaled the cells. Such steps turned up with Be, Na, Mg, K, Ca, Cr, Mn, Fe, Co, Ni, Rb, Sr, Tc, Ru, Pd, In, Sn, Cs, Ba, Eu, Re, Os, Tl and Pb, though seldom with some of them. Smaller ones, of up to about 7 meV per atom, also turned up with some of the other elements, most often Mo and W."}, "structure": {"cell": {"a": 11.983}, "sites": [["Y", "24c", 0.125, 0, 0.25], ["Al", "16a", 0, 0, 0], ["Al", "24d", 0.375, 0, 0.25], ["O", "96h", 0.0307, 0.0506, 0.6489]], "relaxed_in": "r²SCAN+D4", "starting_structure": "a measured one from the Crystallography Open Database", "before_relaxation": {"space_group": "Ia-3d", "cell": {"a": 12}, "sites": [["Y", "24c", 0.125, 0, 0.25], ["Al", "16a", 0, 0, 0], ["Al", "24d", 0.375, 0, 0.25], ["O", "96h", 0.0303, 0.0506, 0.6488]]}}, "values": {"volume_Å3_per_atom": 10.75, "density_g_per_cm3": 4.58, "formation_energy_eV_per_atom": -3.627, "band_gap_eV": 5.11, "least_direct_gap_eV": 5.11, "magnetic_order": "none"}, "measured": ["Measured at an unlisted temperature: a = 12.000 Å (Dobrzycki et al., Inorganic Chemistry, 2004; COD 4312143). The relaxed volume is 0.4% smaller. In the measured cell, the relaxed fractional coordinates put every atom within 0.01 Å of its measured place."], "notes_on_the_results": {"notes": ["Relaxed Y₃Al₅O₁₂: space group Ia-3d, 80 atoms in the primitive cell, 10.75 Å³ per atom, 4.58 g/cm³", "Neighbours: Y has 8 O (4 at 2.31 and 4 at 2.43 Å). Al1 has 6 O at 1.92 Å [AlO₆ octahedron, angles 87 to 93°]. Al2 has 4 O at 1.76 Å [AlO₄ tetrahedron, angles 100 to 114°]. O has 2 Al at 1.76 and 1.92 Å (131° apart) and 2 Y at 2.31 and 2.43 Å. The shortest Y–Al distance is 3.00 Å, Al–Al 3.35 Å and Y–Y 3.67 Å.", "Formation energy: −3.627 eV per atom, from hcp Y (space group P6_3/mmc, ferromagnetic in r²SCAN+D4, unlike the real metal; the moments lower it by about 40 meV per atom), fcc Al (space group Fm-3m) and O₂ molecules.", "Magnetism: no moments survive from a start with parallel spins.", "Band gap (r²SCAN+D4): 5.11 eV, direct, at Γ."]}, "run_times": {"this_calculation": ["The learned potential PET-MAD, first guess at the structure, which DFT may not use (80 atoms): 15 s on 4 vCPUs (AMD EPYC).", "r²SCAN+D4 single point, 2 runs (80 atoms): 26 s (3×3×3 k-mesh, spin-polarised) and 26 s (4×4×4 k-mesh) on 16 vCPUs (Intel Xeon).", "r²SCAN+D4 relaxation (80 atoms, 3×3×3 k-mesh, 5 steps): 23 s on 16 vCPUs (AMD EPYC).", "r²SCAN+D4 single point with band energies, 3 runs (80 atoms, 3×3×3 k-mesh): from 7 s (bands at 2 k-points) to 13 s (bands at 8 k-points) on 16 vCPUs, summing to 32 s.", "Together these used 30 vCPU-minutes."]}}